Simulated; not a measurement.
{"property": "binding of a point defect to a dislocation", "host": "GaAs", "host_structure": "zinc-blende", "dislocation": "30° Shockley partial", "burgers_vector": "1/6⟨112⟩, 2.31 Å long", "line": "⟨110⟩", "glide_plane": "{111}", "core": "As core", "form": "glide set, with its core atoms paired along the line", "defect": "Sn in place of Ga", "series": ["Substitutes for Ga, and its vacancy, at the 30° Shockley partial (As core) in GaAs, by defect", "Sn in place of Ga at the dislocations of GaAs, by dislocation"], "definition": "The defect's energy in the perfect crystal less that at its best place found at the core, each over the same cell without it, so that a positive value means attraction. The defect is defined by the atoms added and removed, and may take any shape. The main value has the Fermi level at the middle of each method's own gap, and on each side the charge that HSE06 makes stable there, among those found. The cores' own bands keep their filling.", "cell": "A periodic cell of 576 atoms, 16.0 Å long along the line, has two straight dislocations of opposite sign, joined by a ribbon of intrinsic stacking fault. Each lies 19 Å from the nearest other, and the cell was strained to cancel its mean stress, except along the line. The two cores are chemically unlike, and can carry opposite charges, which shifts each one's electrostatic potential. One dislocation takes the defect.", "method": "Plane-wave PAW DFT in our DFT code, at 0 K, with no vibrations or spin–orbit coupling. Every run has a cutoff of 330 eV (the middle of its fade, and below the program's default for many elements), with our DFT code's larger frozen core for As, and Gaussian smearing of 0.01 eV. r²SCAN relaxed the structures, at its own lattice. The values in HSE06 and a dielectric-dependent r²SCAN hybrid (8.6% exact exchange, which is 1/ε∞ in r²SCAN) are single points on those. Each supercell's energy follows our DFT code's search for lower electronic states, magnetic ones included. The reference is a perfect supercell of 576 atoms with the same length along the line. Forces are under 0.02 eV/Å, at the k-point (¼, ¼, ¼). Charged cells have Kumagai and Oba's correction, with r²SCAN's static permittivity (a mean of 13.7), and the two cells are aligned by the potential at the atoms farthest from the cores. A charge counts only where our own test finds its carriers bound to the defect, and not spread through the cell or along a core. A carrier that only a hybrid's own relaxation would trap is missed.", "search": "At the core the learned potential PET-MAD made 67 relaxations, from unlike sites and from random leaps. At each charge of the main search another learned potential relaxed 47 starts. DFT relaxed 43 structures: the lowest of those and some sites picked for their strain or bonding, and at other charges its own lowest and some with a bond opened, and some for their likeness to the crystal's best. The perfect crystal was searched likewise, with 6 in DFT.", "known_errors": "This kind of calculation missed its small check against measurements. In Si, r²SCAN binds neutral O 44% and neutral B 90% more strongly than measured, and neutral Au 53% more weakly, though measurements average over sites. A weaker check of sites, mostly against images of nitride alloys, passed with 9 of 10: in eight cases in GaN, AlN and diamond (four from one experiment) r²SCAN puts the solute on the observed side of the core, as its size alone would, and in GaN it picks the dislocation that gathers more Al, but not the one that gathers more Mg. Binding energies in other hosts, and the charge levels, are unchecked. In 15 repeats, a cell with 1.8 times the atoms changed r²SCAN's binding by 0.025 eV (3%) on average, and by up to 0.08 eV (20%) for a charged dopant in GaAs. In 5, a longer line changed it by 0.016 eV (1%) on average. In 29 random cases, two searches from different seeds, one twice as wide and neither with exchanges of atoms, gave main values within 0.05 eV in 25. For a vacancy and an interstitial in SiC they differed by 0.6 and 0.7 eV (19 and 66%). In 6 cases the energy at some charge differed by over 0.1 eV, so the other charges and the levels are less sure. On 67 bindings in 14 semiconductors, r²SCAN in VASP differed by 0.024 eV (2%) on average, and at most by 0.18 eV (43%), for Cu in InP. That leaves out five in which VASP ended in another spin state, and those in which it gave no value. In 58 tests of r²SCAN, PBEsol and RPBE on small cells, these settings gave forces within 0.5% of those at 600 eV with the default cores.", "doubts": ["A charged defect's binding here includes the electrostatic potential of a charged line, which depends on the distance to the other core, and in a real crystal on its screening.", "Some of these results are doubtful; see the notes after them."], "charge": {"at_the_core": -1, "in_the_perfect_crystal": 1}, "binding_energy_eV": {"r²SCAN": 0.14, "HSE06": 0.01, "dielectric-dependent r²SCAN hybrid": 0.14}, "agreement": "At least one is within 0.03 eV of zero, so the sign is unsure. They span 0.13 eV, or 134% of their mean size.", "by_charge": {"+1": {"r²SCAN at the core": "4 As at 2.61–2.64 Å, 0.0 μB", "r²SCAN in the perfect crystal": "4 As at 2.60 Å, 0.0 μB", "binding_eV": {"r²SCAN": -0.01, "HSE06": -0.02}}, "0": {"r²SCAN at the core": "4 As at 2.64–2.68 Å, 1.0 μB", "r²SCAN in the perfect crystal": "leaves electrons in a band"}, "−1": {"r²SCAN at the core": "4 As at 2.56–2.66 Å, 0.0 μB", "r²SCAN in the perfect crystal": "3 As + 3 Ga at 2.63–3.19 Å, 0.0 μB, and metastable, as freeing carriers to a band gains 1.26 eV"}, "−2": {"r²SCAN at the core": "5 As at 2.60–3.13 Å, 1.0 μB, but not stable while the clean core is neutral, so the core itself may hold these carriers", "r²SCAN in the perfect crystal": "not calculated"}, "−3": {"r²SCAN at the core": "5 As at 2.57–3.10 Å, 0.0 μB, but not stable while the clean core is neutral, so the core itself may hold these carriers", "r²SCAN in the perfect crystal": "not calculated"}}, "charge_levels": {"about": "Transitions between the charges that count, in eV above the perfect crystal's valence edge, so with no shallow, hydrogen-like ones. HSE06 has only the charges that r²SCAN makes stable, or nearly so, in or near its gap, at the core or in the crystal. The core's are given only within the window in which the clean core stays neutral, as judged by the clean array's bands and by opening a bond to trap two carriers.", "r²SCAN": {"crystal's_gap": 0.96, "in_the_perfect_crystal": "none found", "window": [0.1, 0.65], "at_the_core": {"+1/−1": 0.4}, "binding_eV_with_the_Fermi_level_at_the_window's_ends": [-0.01, 0.49]}, "HSE06": {"crystal's_gap": 1.36, "in_the_perfect_crystal": "none found", "window": [0.12, 0.93], "at_the_core": {"+1/−1": 0.66}, "binding_eV_with_the_Fermi_level_at_the_window's_ends": [-0.02, 0.51]}}, "by_place": {"about": "r²SCAN's binding at each unlike place that it relaxed, with the charge +1 there and in the perfect crystal. It leaves out 2 where the defect didn't hold that charge or the other dislocation changed, which may be lower.", "columns": ["x from the core's middle (Å)", "y", "the clean site's volume (% over the crystal's)", "nearest atoms", "binding (eV)"], "rows": [[-3.2, 3.3, 0.3, "4 As at 2.61–2.64 Å", -0.01], [-3.2, 3.3, 0.5, "4 As at 2.61–2.63 Å", -0.01], [0.4, 3.2, 3.9, "4 As at 2.58–2.69 Å", -0.01], [-8.3, -9.8, 0.0, "4 As at 2.60 Å", -0.01, "between the dislocations"], [0.4, 3.2, 5.7, "4 As at 2.58–2.69 Å", -0.02], [4.0, 3.3, 2.1, "4 As at 2.59–2.65 Å", -0.02], [4.0, 3.3, 1.3, "4 As at 2.59–2.64 Å", -0.04], [-2.2, 0.0, 8.0, "4 As at 2.62–2.67 Å", -0.09], [1.8, 0.0, 8.4, "4 As at 2.61–2.67 Å", -0.11], [1.0, -6.7, -2.8, "4 As at 2.56–2.59 Å", -0.15], [2.0, 0.0, -0.6, "4 As at 2.58–2.62 Å", -0.19]]}, "structures_in_r²SCAN": {"about": "Of the main states. Atoms are given in Å from the guest, with z along the line, and at the core y normal to {111}. The crystal's nearest neighbours are 2.45 Å apart. A Löwdin charge depends on its basis, and suits only a comparison of the two places.", "clean_core": {"period_ang": 8.02, "in_8.02_ang_of_line": {"rings_of_3_4_5_or_7_atoms": {"5": 3}, "atoms_without_their_four_usual_neighbours": {"As bonded to 1 As and 3 Ga": 2}}, "shortest_and_longest_bonds_ang": {"Ga–As": [2.4, 2.56], "As–As": [2.53, 2.53]}, "least_and_greatest_bond_angle_deg": [91, 124]}, "at_the_core": {"ang_from_the_core's_middle": 1.8, "side": "level with its middle", "clean_site's_Voronoi_volume_percent_over_the_crystal's": -0.6, "clean_site's_neighbours": {"As": 4}, "electron's_potential_energy_at_the_clean_site_over_the_far_atoms'_eV": -0.16, "nearest_atoms": "4 As at 2.56–2.66 Å", "ang_off_its_site": 0.24, "host_atoms_that_moved_over_0.3_bonds": 2, "Lowdin_charge_e": 0.49, "moment_added_to_the_cell_muB": 0.0, "charge_correction_eV": 0.06, "atoms": ["Sn 0.00 0.00 0.00", "As -2.01 -0.96 1.26", "As 1.30 -0.82 -2.11", "As -0.15 2.58 -0.46", "As 1.35 -0.82 2.14", "Ga -2.02 -3.26 0.47", "Ga -1.43 3.26 1.51", "Ga 1.39 -3.27 -1.84", "Ga 2.22 3.33 -0.32", "Ga 0.05 0.00 4.10", "Ga 0.05 0.02 -4.11", "Ga 3.62 0.05 1.97", "Ga 3.58 0.07 -2.07", "Ga -4.11 0.06 0.79", "Ga 1.41 -3.28 2.20", "As -0.17 2.42 3.57", "Ga -1.42 3.28 -2.58"]}, "in_the_perfect_crystal": {"nearest_atoms": "4 As at 2.60 Å", "ang_off_its_site": 0.0, "host_atoms_that_moved_over_0.3_bonds": 0, "Lowdin_charge_e": 0.5, "moment_added_to_the_cell_muB": 0.0, "charge_correction_eV": 0.05, "atoms": ["Sn 0.00 0.00 0.00", "As 1.23 -0.87 -2.12", "As 1.23 -0.87 2.12", "As -2.45 -0.87 0.00", "As 0.00 2.60 0.00", "Ga -0.02 0.02 -4.06", "Ga -0.02 0.02 4.06", "Ga -1.18 3.31 -2.05", "Ga -3.51 0.01 -2.05", "Ga -3.51 0.01 2.05", "Ga -1.18 3.31 2.05", "Ga 3.53 0.01 -2.01", "Ga 1.16 -3.34 2.01", "Ga 3.53 0.01 2.01", "Ga 1.16 -3.34 -2.01", "Ga -2.33 -3.34 0.00", "Ga 2.37 3.31 0.00"]}}, "notes_on_the_results": {"doubts": ["Atoms over two bonds from the defect moved by up to 1.5 Å, so the core has shifted or been rebuilt, and the value holds for one defect in each 16 Å of line."]}, "run_times": ["r²SCAN relaxation of the host alone in the dipole's cell, with a search for lower electronic states, in our DFT code (576 atoms): 48 s on one H200.", "a search of a defect's sites and shapes, with the learned potential PET-MAD, 2 runs (576 atoms): 151 to 208 s each on 16 vCPUs (AMD EPYC).", "r²SCAN relaxation of the defect in the dipole's cell, with a search for lower electronic states, in our DFT code, 43 runs (576 atoms): 45 to 200 s each on one H100.", "relaxations with a learned potential, and not DFT, 8 runs (576 atoms): 4 to 16 s each on one shared H100.", "r²SCAN relaxation of the host after the guest has left, in the dipole's cell, with a search for lower electronic states, in our DFT code, 6 runs (576 atoms): 49 to 74 s each on one H100.", "HSE06 single point of the defect in the dipole's cell, with a search for lower electronic states, in our DFT code, 4 runs (576 atoms): 98 to 112 s each on one H100.", "HSE06 single point of the host alone in the dipole's cell, with a search for lower electronic states, in our DFT code (576 atoms): 93 s on one H100.", "r²SCAN relaxation of carriers that the clean core traps, in the dipole's cell, with a search for lower electronic states, in our DFT code (576 atoms): 52 s on one H200.", "r²SCAN relaxation of carriers that the clean core traps, in the dipole's cell, with a search for lower electronic states, in our DFT code (576 atoms): 54 s on one H100.", "HSE06 single point of carriers that the clean core traps, in the dipole's cell, with a search for lower electronic states, in our DFT code (576 atoms): 89 s on one H200.", "dielectric-dependent r²SCAN hybrid single point of the defect in the dipole's cell, with a search for lower electronic states, in our DFT code (576 atoms): 128 s on one H100.", "dielectric-dependent r²SCAN hybrid single point of the host alone in the dipole's cell, with a search for lower electronic states, in our DFT code (576 atoms): 113 s on one H200.", "r²SCAN relaxation of the host alone in the perfect supercell, with a search for lower electronic states, in our DFT code (576 atoms): 41 s on one H100.", "r²SCAN relaxation of the defect in the perfect supercell, with a search for lower electronic states, in our DFT code, 6 runs (576 atoms): 46 to 147 s each on one H100.", "HSE06 single point of the defect in the perfect supercell, with a search for lower electronic states, in our DFT code (576 atoms): 109 s on one H100.", "HSE06 single point of the host alone in the perfect supercell, with a search for lower electronic states, in our DFT code (576 atoms): 87 s on one H200.", "dielectric-dependent r²SCAN hybrid single point of the defect in the perfect supercell, with a search for lower electronic states, in our DFT code (576 atoms): 125 s on one H100.", "dielectric-dependent r²SCAN hybrid single point of the host alone in the perfect supercell, with a search for lower electronic states, in our DFT code (576 atoms): 114 s on one H200."]}